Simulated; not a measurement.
{"material": "amorphous In₀.₈Si₀.₂O₁.₆ on Si", "family": "amorphous insulators on silicon, germanium and other cubic channels", "design": {"channel": "Si", "host": "In", "guest": "Si", "share": 0.2, "nitrogen": 0}, "what": "one periodic stack of amorphous In₀.₈Si₀.₂O₁.₆ and Si(001), with two interfaces", "formula": "In40O96Si98", "method": "A stack is periodic, with two abrupt interfaces on Si(001), and has no native oxide, interlayer, hydrogen or fixed charge. The insulator has just enough extra anions to take the electrons of the faces' cut bonds. The insulator was melted and quenched between the faces by the learned potential PET-MAD, with every mass set to 25 u, under restraints that keep the channel whole, its back bonds free of anions, the anions apart and the film unpolarised. Then r²SCAN relaxed it for up to about eight steps at one k-point, with the channel's inner planes held, and lined up the two sides by the potentials at their atoms. The insulator's edges are medians over 6 cells of the glass alone, which PET-MAD quenched and r²SCAN relaxed. They are from PBE0 with 1/ε∞ of exact exchange, in one snapshot of PET-MAD's zero-point and 300 K vibrations. The channel's edges are HSE06's at r²SCAN's lattice, with the valence edge raised as spin–orbit coupling raises r²SCAN's. The code is our DFT code, but for the channel's lattice and spin–orbit shift and the glass's ε∞, which are VASP's.", "check_against_measurements": {"summary": "This method failed its check, against internal photoemission from one group on 12 channels and photoemission from seven groups on silicon. Between channels, a change in the insulator's conduction edge over the channel's valence edge was 0.68 eV off (root mean square), where 0.5 was allowed and predicting no change gives 0.70. A change of insulator was 0.69 eV off for electrons, against 0.64, and 0.87 for holes, against 0.92. Without silica, both were about twice as far off as predicting no change. Against internal photoemission, the conduction edges of insulators other than silica lay 0.5 eV too low on silicon, on average, and 0.5 eV too high on germanium. Barriers for holes were 0.7 eV too high on average, and Al₂O₃'s and HfO₂'s on silicon 0.9 to 2.3 eV too high. Nine of the alloy channels weren't compared, SiGe among them. The channel's gap, which the barrier for electrons subtracts, is unchecked, as are the density, the permittivity and the bonds.", "properties": {}}, "caveats": ["The potential feels no long-range field, and it sets where the ions near the interface end up, and so the interface's dipole. Melting eight pairs again in r²SCAN moved their mean barriers by up to 0.7 eV, and the standard errors leave that out.", "A stack has a gap if r²SCAN gives it over 0.3 eV at its one k-point. The others are averaged in, and the mean is unsound if they are the majority.", "By our own rule, a cell is partly crystallised if its cations' strongest Bragg peak is over half a perfect crystal's. Glassy ones have 0.15 to 0.4 of it, and some lie between.", "The hybrid's gaps of these glasses can miss those of real films by about 2 eV either way. Silica's is 9.9 eV against a measured 8.9 (Afanas'ev and Stesmans, 2000)."], "this_stack": {"electron_barrier_ev": null, "hole_barrier_ev": null, "r2scan_gap_at_one_k_point_ev": 0.073}, "mean_of_all_stacks": {"electron_barrier_ev": null, "hole_barrier_ev": null, "percent_with_a_gap": 20.0}, "partly_crystallised": false, "strongest_bragg_peak_of_the_cations": 0.214, "mean_atom_of_the_channel_faces": {"bonds_to_insulator_anions": 2.0, "bonds_to_insulator_cations": 0.0, "bonds_along_the_face": 0.0, "share_with_under_four_bonds": 0.0}, "largest_force_left_ev_angstrom": 0.281, "quench_ps": 13.8, "structure_from_learned_potential": {"lattice_angstrom": [[10.88, 0.0, 0.0], [0.0, 10.88, 0.0], [0.0, 0.0, 33.06]], "sites_fractional": [["Si", 0.9798, 0.0017, 0.4102], ["Si", 0.275, 0.258, 0.4171], ["Si", 0.027, 0.5212, 0.4082], ["Si", 0.2375, 0.7272, 0.4154], ["Si", 0.529, 0.0066, 0.4163], ["Si", 0.7289, 0.2253, 0.4134], ["Si", 0.4772, 0.4715, 0.4108], ["Si", 0.7801, 0.7826, 0.409], ["Si", 0.1336, 0.3681, 0.3722], ["Si", 0.3817, 0.1182, 0.3742], ["Si", 0.1312, 0.8804, 0.3748], ["Si", 0.3743, 0.6213, 0.3712], ["Si", 0.6243, 0.3691, 0.3711], ["Si", 0.8696, 0.1305, 0.3678], ["Si", 0.6278, 0.8763, 0.3694], ["Si", 0.8798, 0.6287, 0.3698], ["Si", 0.0023, 0.2532, 0.3296], ["Si", 0.2529, 0.0013, 0.3312], ["Si", 0.0057, 0.7564, 0.33], ["Si", 0.2496, 0.4985, 0.3293], ["Si", 0.4988, 0.2459, 0.3299], ["Si", 0.7497, 0.0005, 0.3277], ["Si", 0.4997, 0.7483, 0.3303], ["Si", 0.7496, 0.5, 0.3307], ["Si", 0.125, 0.125, 0.288], ["Si", 0.375, 0.375, 0.288], ["Si", 0.125, 0.625, 0.288], ["Si", 0.375, 0.875, 0.288], ["Si", 0.625, 0.125, 0.288], ["Si", 0.875, 0.375, 0.288], ["Si", 0.625, 0.625, 0.288], ["Si", 0.875, 0.875, 0.288], ["Si", 0.0, 0.0, 0.2468], ["Si", 0.25, 0.25, 0.2468], ["Si", 0.0, 0.5, 0.2468], ["Si", 0.25, 0.75, 0.2468], ["Si", 0.5, 0.0, 0.2468], ["Si", 0.75, 0.25, 0.2468], ["Si", 0.5, 0.5, 0.2468], ["Si", 0.75, 0.75, 0.2468], ["Si", 0.125, 0.375, 0.2057], ["Si", 0.375, 0.125, 0.2057], ["Si", 0.125, 0.875, 0.2057], ["Si", 0.375, 0.625, 0.2057], ["Si", 0.625, 0.375, 0.2057], ["Si", 0.875, 0.125, 0.2057], ["Si", 0.625, 0.875, 0.2057], ["Si", 0.875, 0.625, 0.2057], ["Si", 0.0, 0.25, 0.1645], ["Si", 0.25, 0.0, 0.1645], ["Si", 0.0, 0.75, 0.1645], ["Si", 0.25, 0.5, 0.1645], ["Si", 0.5, 0.25, 0.1645], ["Si", 0.75, 0.0, 0.1645], ["Si", 0.5, 0.75, 0.1645], ["Si", 0.75, 0.5, 0.1645], ["Si", 0.125, 0.125, 0.1234], ["Si", 0.375, 0.375, 0.1234], ["Si", 0.125, 0.625, 0.1234], ["Si", 0.375, 0.875, 0.1234], ["Si", 0.625, 0.125, 0.1234], ["Si", 0.875, 0.375, 0.1234], ["Si", 0.625, 0.625, 0.1234], ["Si", 0.875, 0.875, 0.1234], ["Si", 0.9976, 0.0036, 0.0821], ["Si", 0.2556, 0.2458, 0.0825], ["Si", 0.999, 0.5018, 0.0802], ["Si", 0.2494, 0.7508, 0.081], ["Si", 0.5003, 0.0007, 0.0796], ["Si", 0.7484, 0.2519, 0.0803], ["Si", 0.498, 0.502, 0.0822], ["Si", 0.751, 0.7492, 0.0804], ["Si", 0.1292, 0.3693, 0.0429], ["Si", 0.3815, 0.1319, 0.037], ["Si", 0.1265, 0.8822, 0.0412], ["Si", 0.3762, 0.6268, 0.0396], ["Si", 0.6194, 0.378, 0.0398], ["Si", 0.8758, 0.1287, 0.0387], ["Si", 0.621, 0.8699, 0.0381], ["Si", 0.8798, 0.6305, 0.0361], ["Si", 0.0281, 0.2314, 0.998], ["Si", 0.2336, 0.0226, 0.9988], ["Si", 0.9878, 0.7887, 0.9952], ["Si", 0.2658, 0.4806, 0.0018], ["Si", 0.4811, 0.2829, 0.9916], ["Si", 0.7665, 0.9813, 0.9999], ["Si", 0.5122, 0.7274, 0.993], ["Si", 0.7235, 0.5222, 0.9995], ["O", 0.2636, 0.3843, 0.8051], ["In", 0.2201, 0.6372, 0.7262], ["In", 0.7337, 0.4697, 0.7019], ["O", 0.1242, 0.1201, 0.9864], ["In", 0.3019, 0.7285, 0.6087], ["In", 0.346, 0.8689, 0.9112], ["In", 0.9301, 0.2831, 0.7066], ["O", 0.889, 0.5505, 0.5968], ["O", 0.6873, 0.4053, 0.8639], ["O", 0.7264, 0.2736, 0.6898], ["O", 0.9927, 0.2966, 0.956], ["O", 0.7056, 0.0365, 0.9595], ["Si", 0.0281, 0.1391, 0.5876], ["O", 0.6756, 0.3136, 0.6014], ["O", 0.0929, 0.5469, 0.5136], ["O", 0.5407, 0.5335, 0.4488], ["In", 0.172, 0.7237, 0.5106], ["O", 0.2344, 0.2477, 0.6633], ["In", 0.5648, 0.7066, 0.7579], ["O", 0.4762, 0.3836, 0.6601], ["O", 0.4579, 0.7626, 0.9494], ["In", 0.5176, 0.7143, 0.8534], ["In", 0.3219, 0.3456, 0.6158], ["In", 0.7836, 0.9745, 0.5834], ["O", 0.2108, 0.8764, 0.6737], ["O", 0.3233, 0.0504, 0.8193], ["In", 0.4549, 0.848, 0.5112], ["In", 0.7998, 0.7844, 0.8324], ["In", 0.1906, 0.8286, 0.8164], ["Si", 0.1783, 0.9314, 0.7189], ["O", 0.6021, 0.7249, 0.5259], ["O", 0.3208, 0.0025, 0.5192], ["O", 0.3926, 0.3324, 0.8699], ["O", 0.9177, 0.4158, 0.6624], ["O", 0.6468, 0.5615, 0.6513], ["O", 0.2775, 0.2768, 0.5576], ["In", 0.7004, 0.7595, 0.6662], ["O", 0.4037, 0.6041, 0.7415], ["O", 0.7911, 0.2742, 0.4542], ["O", 0.6235, 0.6274, 0.9845], ["O", 0.7103, 0.012, 0.7451], ["O", 0.5132, 0.9073, 0.8796], ["In", 0.4429, 0.4387, 0.7767], ["Si", 0.5063, 0.5167, 0.639], ["O", 0.0552, 0.7747, 0.9514], ["O", 0.4919, 0.47, 0.5904], ["O", 0.0325, 0.964, 0.7148], ["O", 0.1096, 0.0438, 0.6148], ["O", 0.1975, 0.4717, 0.6933], ["In", 0.682, 0.9711, 0.9041], ["O", 0.6195, 0.8244, 0.8084], ["O", 0.474, 0.9614, 0.7635], ["O", 0.1975, 0.4907, 0.6025], ["Si", 0.593, 0.3825, 0.5651], ["In", 0.6738, 0.2072, 0.7494], ["In", 0.5836, 0.2027, 0.6492], ["O", 0.5345, 0.9676, 0.5574], ["O", 0.8431, 0.8621, 0.6428], ["O", 0.1765, 0.2138, 0.8545], ["O", 0.8814, 0.1302, 0.5987], ["O", 0.1792, 0.9686, 0.8782], ["O", 0.7669, 0.4559, 0.9584], ["O", 0.0389, 0.6787, 0.6953], ["In", 0.5275, 0.0139, 0.8237], ["In", 0.0652, 0.4485, 0.9309], ["In", 0.1326, 0.3915, 0.5512], ["O", 0.3696, 0.3831, 0.9844], ["In", 0.0492, 0.5567, 0.6397], ["O", 0.2255, 0.1976, 0.4579], ["O", 0.0423, 0.2875, 0.5977], ["O", 0.0033, 0.0754, 0.4529], ["O", 0.3237, 0.7397, 0.5463], ["In", 0.774, 0.4344, 0.8065], ["O", 0.5361, 0.2807, 0.5364], ["O", 0.9565, 0.3885, 0.8258], ["O", 0.9672, 0.4655, 0.4493], ["O", 0.1895, 0.539, 0.965], ["O", 0.7989, 0.028, 0.5179], ["O", 0.7413, 0.7512, 0.4553], ["O", 0.3513, 0.3134, 0.7333], ["Si", 0.9564, 0.4975, 0.497], ["O", 0.3975, 0.9046, 0.6219], ["O", 0.1676, 0.4476, 0.8753], ["O", 0.2133, 0.8263, 0.7529], ["O", 0.8474, 0.9163, 0.877], ["O", 0.8822, 0.8901, 0.423], ["O", 0.1119, 0.2761, 0.7309], ["O", 0.417, 0.1634, 0.6152], ["In", 0.0264, 0.8507, 0.6524], ["O", 0.6815, 0.4814, 0.543], ["In", 0.0255, 0.5655, 0.8444], ["O", 0.8917, 0.4503, 0.7441], ["O", 0.0912, 0.0172, 0.8073], ["O", 0.8729, 0.1917, 0.7588], ["In", 0.8604, 0.3609, 0.6031], ["O", 0.5372, 0.2471, 0.9485], ["O", 0.0458, 0.1264, 0.5379], ["O", 0.3733, 0.371, 0.4254], ["O", 0.4962, 0.9344, 0.4563], ["O", 0.4065, 0.6221, 0.6462], ["O", 0.0488, 0.7548, 0.8495], ["O", 0.9474, 0.3648, 0.5216], ["In", 0.6651, 0.5942, 0.4869], ["Si", 0.5371, 0.9197, 0.6043], ["In", 0.0169, 0.8664, 0.9001], ["O", 0.849, 0.6109, 0.8111], ["O", 0.6367, 0.1162, 0.8646], ["In", 0.7559, 0.5375, 0.9039], ["O", 0.6328, 0.0204, 0.6251], ["O", 0.6886, 0.7008, 0.882], ["O", 0.6408, 0.4045, 0.7584], ["O", 0.1119, 0.727, 0.6132], ["In", 0.4163, 0.1399, 0.5485], ["O", 0.8982, 0.8309, 0.7793], ["O", 0.8455, 0.8134, 0.5576], ["O", 0.7364, 0.6574, 0.7223], ["In", 0.5632, 0.2775, 0.888], ["O", 0.5255, 0.1987, 0.7907], ["O", 0.2906, 0.9681, 0.9584], ["O", 0.5281, 0.0988, 0.7028], ["O", 0.8547, 0.6012, 0.5047], ["Si", 0.1883, 0.072, 0.8409], ["O", 0.8733, 0.8831, 0.9845], ["O", 0.6295, 0.1169, 0.4243], ["In", 0.89, 0.1815, 0.4974], ["In", 0.0759, 0.3938, 0.7788], ["In", 0.1586, 0.0427, 0.492], ["In", 0.9253, 0.6573, 0.75], ["Si", 0.2307, 0.33, 0.704], ["O", 0.3285, 0.7601, 0.8562], ["O", 0.6126, 0.7879, 0.6092], ["Si", 0.2558, 0.3448, 0.8536], ["O", 0.541, 0.5788, 0.8085], ["O", 0.9439, 0.5612, 0.9012], ["O", 0.2613, 0.0546, 0.7172], ["Si", 0.5759, 0.9749, 0.7271], ["O", 0.1249, 0.6273, 0.4232], ["O", 0.5725, 0.8397, 0.7059], ["O", 0.1023, 0.5909, 0.778], ["In", 0.2822, 0.0538, 0.647], ["In", 0.3717, 0.1348, 0.7593], ["In", 0.8632, 0.8564, 0.4964], ["O", 0.2881, 0.7605, 0.4602], ["In", 0.9209, 0.0093, 0.7648], ["In", 0.7439, 0.6587, 0.5699], ["O", 0.0586, 0.8655, 0.4961]]}, "structure_after_r2scan": {"lattice_angstrom": [[10.88, 0.0, 0.0], [0.0, 10.88, 0.0], [0.0, 0.0, 33.06]], "sites_fractional": [["Si", 0.9772, 0.9977, 0.4112], ["Si", 0.2747, 0.2578, 0.4177], ["Si", 0.026, 0.5191, 0.4088], ["Si", 0.2347, 0.7259, 0.4147], ["Si", 0.5277, 0.0044, 0.4169], ["Si", 0.728, 0.2222, 0.4148], ["Si", 0.4773, 0.4711, 0.4127], ["Si", 0.7761, 0.7819, 0.4115], ["Si", 0.1327, 0.3673, 0.3723], ["Si", 0.3811, 0.1175, 0.3743], ["Si", 0.1288, 0.8796, 0.3746], ["Si", 0.3747, 0.6201, 0.3717], ["Si", 0.6251, 0.3689, 0.3724], ["Si", 0.8693, 0.1291, 0.3685], ["Si", 0.6268, 0.874, 0.3696], ["Si", 0.8762, 0.6277, 0.3713], ["Si", 0.0014, 0.252, 0.33], ["Si", 0.2521, 0.0009, 0.3314], ["Si", 0.0028, 0.7546, 0.3309], ["Si", 0.2496, 0.4976, 0.3299], ["Si", 0.4994, 0.246, 0.3309], ["Si", 0.7487, 0.9997, 0.3285], ["Si", 0.4987, 0.7472, 0.3304], ["Si", 0.7487, 0.4991, 0.3312], ["Si", 0.125, 0.125, 0.288], ["Si", 0.375, 0.375, 0.288], ["Si", 0.125, 0.625, 0.288], ["Si", 0.375, 0.875, 0.288], ["Si", 0.625, 0.125, 0.288], ["Si", 0.875, 0.375, 0.288], ["Si", 0.625, 0.625, 0.288], ["Si", 0.875, 0.875, 0.288], ["Si", 0.0, 0.0, 0.2468], ["Si", 0.25, 0.25, 0.2468], ["Si", 0.0, 0.5, 0.2468], ["Si", 0.25, 0.75, 0.2468], ["Si", 0.5, 0.0, 0.2468], ["Si", 0.75, 0.25, 0.2468], ["Si", 0.5, 0.5, 0.2468], ["Si", 0.75, 0.75, 0.2468], ["Si", 0.125, 0.375, 0.2057], ["Si", 0.375, 0.125, 0.2057], ["Si", 0.125, 0.875, 0.2057], ["Si", 0.375, 0.625, 0.2057], ["Si", 0.625, 0.375, 0.2057], ["Si", 0.875, 0.125, 0.2057], ["Si", 0.625, 0.875, 0.2057], ["Si", 0.875, 0.625, 0.2057], ["Si", 0.0, 0.25, 0.1645], ["Si", 0.25, 0.0, 0.1645], ["Si", 0.0, 0.75, 0.1645], ["Si", 0.25, 0.5, 0.1645], ["Si", 0.5, 0.25, 0.1645], ["Si", 0.75, 0.0, 0.1645], ["Si", 0.5, 0.75, 0.1645], ["Si", 0.75, 0.5, 0.1645], ["Si", 0.125, 0.125, 0.1234], ["Si", 0.375, 0.375, 0.1234], ["Si", 0.125, 0.625, 0.1234], ["Si", 0.375, 0.875, 0.1234], ["Si", 0.625, 0.125, 0.1234], ["Si", 0.875, 0.375, 0.1234], ["Si", 0.625, 0.625, 0.1234], ["Si", 0.875, 0.875, 0.1234], ["Si", 0.9977, 0.0031, 0.0824], ["Si", 0.2544, 0.2472, 0.0832], ["Si", 0.9992, 0.5012, 0.0816], ["Si", 0.2501, 0.75, 0.0813], ["Si", 0.5002, 0.9998, 0.0799], ["Si", 0.7479, 0.251, 0.0806], ["Si", 0.4975, 0.5, 0.0822], ["Si", 0.7485, 0.7512, 0.0817], ["Si", 0.1243, 0.3675, 0.044], ["Si", 0.3806, 0.1329, 0.0385], ["Si", 0.1273, 0.8814, 0.0417], ["Si", 0.3711, 0.621, 0.0398], ["Si", 0.6184, 0.3749, 0.0394], ["Si", 0.8739, 0.1264, 0.0391], ["Si", 0.6178, 0.8663, 0.0379], ["Si", 0.8797, 0.6326, 0.0396], ["Si", 0.0262, 0.2285, 0.9994], ["Si", 0.2345, 0.0243, 0.0009], ["Si", 0.9845, 0.7855, 0.9987], ["Si", 0.2562, 0.477, 0.0018], ["Si", 0.4742, 0.2817, 0.9929], ["Si", 0.7644, 0.9786, 0.001], ["Si", 0.5111, 0.7162, 0.9948], ["Si", 0.7304, 0.522, 0.0036], ["O", 0.1809, 0.3066, 0.8093], ["In", 0.1921, 0.6285, 0.7326], ["In", 0.7318, 0.4759, 0.6954], ["O", 0.1249, 0.1199, 0.988], ["In", 0.3028, 0.7166, 0.6071], ["In", 0.3297, 0.8536, 0.9171], ["In", 0.9082, 0.2682, 0.6994], ["O", 0.9006, 0.5526, 0.594], ["O", 0.6399, 0.4182, 0.8734], ["O", 0.7102, 0.2699, 0.6904], ["O", 0.9866, 0.2939, 0.9581], ["O", 0.702, 0.0371, 0.9614], ["Si", 0.0389, 0.1416, 0.5879], ["O", 0.6792, 0.3003, 0.5978], ["O", 0.0912, 0.5437, 0.5121], ["O", 0.539, 0.5341, 0.4509], ["In", 0.1697, 0.7197, 0.5081], ["O", 0.2376, 0.2497, 0.6644], ["In", 0.5457, 0.7101, 0.7565], ["O", 0.4803, 0.3834, 0.6594], ["O", 0.4475, 0.7445, 0.9519], ["In", 0.4975, 0.7047, 0.8553], ["In", 0.3193, 0.3438, 0.615], ["In", 0.7949, 0.9713, 0.588], ["O", 0.2182, 0.9131, 0.6844], ["O", 0.2978, 0.0515, 0.8345], ["In", 0.4534, 0.845, 0.5119], ["In", 0.7726, 0.7916, 0.8324], ["In", 0.1729, 0.8188, 0.8226], ["Si", 0.167, 0.9446, 0.7298], ["O", 0.5943, 0.7175, 0.5305], ["O", 0.3201, 0.999, 0.5182], ["O", 0.3422, 0.3267, 0.869], ["O", 0.9054, 0.409, 0.6574], ["O", 0.6577, 0.5489, 0.6393], ["O", 0.2805, 0.2795, 0.5553], ["In", 0.6923, 0.8068, 0.6731], ["O", 0.3795, 0.609, 0.7458], ["O", 0.7891, 0.268, 0.4561], ["O", 0.6269, 0.6195, 0.9837], ["O", 0.6602, 0.0464, 0.738], ["O", 0.4957, 0.9, 0.8846], ["In", 0.4461, 0.4385, 0.7692], ["Si", 0.5134, 0.5083, 0.6339], ["O", 0.0489, 0.759, 0.955], ["O", 0.4889, 0.4518, 0.5869], ["O", 0.0178, 0.9526, 0.7201], ["O", 0.129, 0.053, 0.6136], ["O", 0.1835, 0.4804, 0.6884], ["In", 0.6596, 0.9856, 0.9057], ["O", 0.5832, 0.8254, 0.8091], ["O", 0.4372, 0.0061, 0.767], ["O", 0.2019, 0.4968, 0.6006], ["Si", 0.5961, 0.3702, 0.5622], ["In", 0.6652, 0.227, 0.755], ["In", 0.5777, 0.2005, 0.6486], ["O", 0.5329, 0.9647, 0.5574], ["O", 0.8489, 0.8778, 0.6471], ["O", 0.1368, 0.187, 0.876], ["O", 0.8938, 0.1277, 0.6012], ["O", 0.1539, 0.9381, 0.8881], ["O", 0.7944, 0.4643, 0.9635], ["O", 0.0236, 0.6808, 0.6998], ["In", 0.4919, 0.9978, 0.828], ["In", 0.0269, 0.4609, 0.9354], ["In", 0.1365, 0.3941, 0.5497], ["O", 0.3637, 0.3825, 0.9858], ["In", 0.0486, 0.5518, 0.6404], ["O", 0.2256, 0.1948, 0.458], ["O", 0.0484, 0.2917, 0.5961], ["O", 0.003, 0.0725, 0.4533], ["O", 0.3181, 0.7361, 0.5452], ["In", 0.7099, 0.4618, 0.8147], ["O", 0.5421, 0.2721, 0.5315], ["O", 0.8905, 0.3898, 0.8263], ["O", 0.9684, 0.4572, 0.4493], ["O", 0.1758, 0.5302, 0.965], ["O", 0.8041, 0.02, 0.522], ["O", 0.7314, 0.755, 0.4576], ["O", 0.3149, 0.3326, 0.7372], ["Si", 0.9535, 0.4946, 0.4966], ["O", 0.396, 0.898, 0.621], ["O", 0.1167, 0.432, 0.8762], ["O", 0.1948, 0.8228, 0.7594], ["O", 0.8221, 0.9104, 0.8804], ["O", 0.8796, 0.8876, 0.4239], ["O", 0.0829, 0.2873, 0.7245], ["O", 0.4184, 0.1673, 0.6115], ["In", 0.0307, 0.8503, 0.6623], ["O", 0.686, 0.4759, 0.5437], ["In", 0.9893, 0.5535, 0.8432], ["O", 0.8803, 0.4542, 0.7366], ["O", 0.066, 0.0054, 0.8201], ["O", 0.8688, 0.1936, 0.7598], ["In", 0.8616, 0.3643, 0.5966], ["O", 0.524, 0.2444, 0.9488], ["O", 0.0481, 0.1275, 0.5377], ["O", 0.3733, 0.3698, 0.4264], ["O", 0.4942, 0.9311, 0.4566], ["O", 0.4197, 0.6176, 0.6421], ["O", 0.0204, 0.7437, 0.8488], ["O", 0.9411, 0.3651, 0.5227], ["In", 0.6634, 0.5941, 0.4902], ["Si", 0.5356, 0.9182, 0.6042], ["In", 0.9824, 0.8315, 0.9035], ["O", 0.818, 0.6195, 0.809], ["O", 0.5971, 0.1191, 0.8636], ["In", 0.7282, 0.5428, 0.9121], ["O", 0.6315, 0.0179, 0.6263], ["O", 0.6693, 0.6936, 0.8807], ["O", 0.6371, 0.4217, 0.7534], ["O", 0.1215, 0.7295, 0.6242], ["In", 0.4152, 0.1394, 0.5462], ["O", 0.8585, 0.8413, 0.778], ["O", 0.8382, 0.8037, 0.562], ["O", 0.7133, 0.6669, 0.7182], ["In", 0.5151, 0.2795, 0.8874], ["O", 0.4931, 0.2534, 0.7913], ["O", 0.3051, 0.9733, 0.9622], ["O", 0.4629, 0.0855, 0.6907], ["O", 0.856, 0.6029, 0.502], ["Si", 0.16, 0.0544, 0.8559], ["O", 0.8714, 0.8798, 0.9857], ["O", 0.627, 0.115, 0.4247], ["In", 0.888, 0.1739, 0.4989], ["In", 0.0092, 0.3628, 0.7786], ["In", 0.1568, 0.0394, 0.4922], ["In", 0.9007, 0.6548, 0.7508], ["Si", 0.2084, 0.3383, 0.7027], ["O", 0.3115, 0.7486, 0.8609], ["O", 0.6165, 0.7915, 0.6135], ["Si", 0.1982, 0.3171, 0.8591], ["O", 0.5363, 0.5727, 0.8082], ["O", 0.9161, 0.5779, 0.9018], ["O", 0.2024, 0.0758, 0.7459], ["Si", 0.5231, 0.9996, 0.7264], ["O", 0.1235, 0.6253, 0.4242], ["O", 0.5406, 0.8552, 0.7114], ["O", 0.0725, 0.5665, 0.7808], ["In", 0.2979, 0.0559, 0.649], ["In", 0.3161, 0.1775, 0.78], ["In", 0.859, 0.8439, 0.5011], ["O", 0.2858, 0.7622, 0.4591], ["In", 0.9258, 0.0145, 0.7724], ["In", 0.7336, 0.6529, 0.5788], ["O", 0.0531, 0.8617, 0.4976]]}, "definitions": "The barrier for holes is the channel's valence edge less the insulator's, and that for electrons is the insulator's conduction edge less the channel's. By our own rule, the glass's valence edge passes over one filled level for every 20 anions, which in oxides usually puts it 0.2 to 0.7 eV under the highest, and with nitrogen can put it further. Its conduction edge passes over up to as many empty levels that are spread over fewer than ten atoms.", "notes_on_the_results": {"why_null": "Most of this design's stacks have no gap, so charge can cross their interfaces and pin the line-up. The mean barriers are left null, as are those of each stack with no gap."}, "run_times": ["r²SCAN and HSE06 on the channel's crystal in our DFT code (8 atoms): 26 s on 16 vCPUs (Intel Xeon).", "melt, quench and vibrations of the glass with PET-MAD, 6 runs (117 atoms): 1,659 to 2,165 s each on 4 vCPUs (AMD EPYC).", "r²SCAN relaxation of the glass in our DFT code, 6 runs (117 atoms): 215 to 881 s each on 16 vCPUs (AMD EPYC, Intel Xeon).", "levels of the glass in our DFT code, once with HSE06 and twice with dielectric-dependent PBE0, 6 runs (117 atoms): 331 to 595 s each on 16 vCPUs (AMD EPYC, Intel Xeon).", "melt and quench of the insulator on the channel with PET-MAD, 10 runs (234 atoms): 634 to 1,646 s each on 16 vCPUs (Intel Xeon).", "r²SCAN relaxation of the stack in our DFT code, 10 runs (234 atoms): 131 to 443 s each on 16 vCPUs (AMD EPYC, Intel Xeon)."]}